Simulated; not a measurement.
{"formula": "K2AuP", "space_group": "Cmcm", "property": "point defect", "of": {"defect": "interstitial K"}, "method": {"name": "r²SCAN+rVV10 supercell at one k-point, searched from several starting structures in PBEsol, corrected for its size, and set against HSE06's band edges", "program": "VASP 6.6.1, with our DFT code for the band edges and the permittivity, and pydefect 0.10.1 for the correction"}, "notes": ["Charges from +1 to −1 were calculated, in a supercell of 48 atoms whose images lie 9.7 Å apart. There, at one mean-value k-point, away from Γ, VASP relaxed six defect structures with PBEsol, and then, with r²SCAN+rVV10, the best at each charge that the defect held. A relaxation stops, often at its first step in the second functional, once it is predicted to gain under 4 meV more in the first or 8 meV in the second, and that gain is counted. One that runs out of steps may have up to 50 meV left. The size correction (after Kumagai and Oba) uses a static permittivity of 7.5 to 15.5 by axis.", "Only its likeliest places were calculated, so a lower one may have been missed. Only the nearest neighbours are listed, so longer bonds may be left out.", "The remaining notes are on the crystal's structure and ground state.", "The gap in r²SCAN+rVV10 is typically 20 to 30% too narrow, by our tests."], "structure": {"cell": {"a": 9.68, "b": 7.396, "c": 6.086}, "sites": [["K", "8g", 0.1716, 0.3541, 0.25], ["Au", "4a", 0, 0, 0], ["P", "4c", 0, 0.7485, 0.25]], "relaxed_in": "r²SCAN+rVV10", "starting_structure": "a measured one from the Crystallography Open Database"}, "values": {"host_band_gap_eV": 1.49, "stable_charges": [1, 0], "transition_levels": [{"charges": "+1/0", "above_valence_band_eV": 1.46, "below_conduction_band_eV": 0.03, "kind": "shallow donor"}], "formation_energy_with_fermi_level_at_valence_band_top_eV": {"+1": 0.83, "0": 2.28}, "formation_energy_with_fermi_level_in_mid_gap_eV": 1.57, "growth_for_these_energies": {"favours_the_defect": "most", "chemical_potentials_from_elements_at_0_K_eV": {"K": 0.0}, "in_equilibrium_with": ["elemental K"]}, "opposite_growth": {"chemical_potentials_from_elements_at_0_K_eV": {"K": -0.72}, "in_equilibrium_with": ["solid K₃Au₃P₂ (structure by analogy)", "solid K₂P₃ from the Materials Project"], "adds_to_formation_energy_eV": 0.72}}, "ground_state": {"method": "r²SCAN+rVV10", "program": "our DFT code", "energy_above_hull_meV_per_atom": 0, "magnetic_order": "none"}, "notes_on_the_results": {"notes": ["Aligned by the mean electrostatic potential, HSE06's valence-band top lies 0.30 eV below r²SCAN+rVV10's, and its conduction-band bottom 0.08 eV above r²SCAN+rVV10's, whose gap is 1.11 eV with the supercell's settings. These values leave out spin–orbit coupling, which narrows the ground state's gap by 0.10 eV. Unless it is said below, a deep level stays put while those edges move, so its depth changes by that edge's shift.", "The level (+1/0) is shallow: no deeper state of its electron was found by a search that began in PBEsol, and a hydrogen-like model with a calculated band mass of 0.3 free-electron masses binds it by roughly 0.035 eV.", "At a charge of +1, it has 4 K at 2.80 to 3.36 Å, 1 Au at 3.00 Å and 2 P at 3.18 to 3.21 Å, and 2 K atoms have moved 0.9 Å away from it."], "on_the_method": {"known_error": "This sort of defect wasn't checked systematically, but donors' levels deeper than 0.1 eV were 0.4 eV from measured ones on average, and anion vacancies' 0.6 eV; formation energies were 0.5 eV off for Schottky and Frenkel pairs, nearly all in halides, and a like calculation of neutral oxygen vacancies was 0.8 eV off."}}, "run_times": {"this_property": ["Our DFT code, r²SCAN single point, 2 runs (8 atoms): 8 s (48 k-points) and 9 s (180 k-points) on 4 vCPUs (AMD EPYC).", "Our DFT code, r²SCAN single point with band energies, 2 runs (8 atoms, 48 k-points): 8 s (bands at 8 k-points) and 9 s (bands at 70 k-points) on 4 vCPUs (AMD EPYC).", "Our DFT code, HSE06 single point with band energies (8 atoms, 105 k-points, bands at 1 k-point): 71 s on 16 vCPUs (AMD EPYC).", "Our DFT code, r²SCAN single point with band energies (8 atoms, 105 k-points, bands at 4 k-points): 8 s on 4 vCPUs (AMD EPYC).", "Our DFT code, r²SCAN DFPT Γ-point phonons, permittivity and Born charges with their ground state (8 atoms, 5×5×5 k-mesh, further k-points of its own for the field's response): 44 s on 16 vCPUs (AMD EPYC).", "pydefect, finite-size charge corrections, 6 runs: 2 to 3 s each on 4 vCPUs (AMD EPYC), summing to 14 s.", "Its runs, timed or not, include those on the perfect crystal, and any on an element, but not those behind its hull of competing phases."]}}